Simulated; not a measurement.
{"formula": "CaHfTi2O7", "space_group": "P-1", "property": "point defect", "of": {"defect": "Li on Ca's site", "site": ["Ca", "2i", 0.0002, 0.2451, 0.0095]}, "method": {"name": "HSE06 supercell at one k-point, with the atoms held where r²SCAN left them after a search in PBEsol, and corrected for its size", "program": "VASP 6.6.1, with our DFT code for the band gap and the permittivities, and pydefect 0.10.1 for the correction"}, "notes": ["VASP then ran HSE06 on four of the defect's structures and on the perfect cell, with the atoms held. Those are the states that were stable in r²SCAN or might become so, and the hybrid hasn't tested any other charge. The valence-band top is the perfect cell's highest level, moved by r²SCAN's step from its k-point to the true top, and the gap of 4.6 eV is HSE06's by our DFT code. These values leave out spin–orbit coupling, which hardly changes the ground state's gap.", "This Li has no valence electron left to give once the defect's charge is −1, so at +1 the further holes are on the host's atoms. Only the nearest neighbours are listed, so longer bonds may be left out.", "In such a compound of Ti, HSE06's gap may be too wide as well as too narrow, and the levels' depths err with it.", "The remaining notes are on the crystal's structure and ground state.", "In a wide-gap oxide of Ti, V, Nb, Ta, Mo or W, the gap in r²SCAN is typically 0 to 15% below the measured edge of absorption, by our tests."], "caution": "Some of these results are doubtful; see the notes after them.", "values": {"host_band_gap_eV": 4.63, "stable_charges": [2, 1, -1], "transition_levels": [{"charges": "+2/+1", "above_valence_band_eV": 1.08, "below_conduction_band_eV": 3.55}, {"charges": "+1/-1", "above_valence_band_eV": 1.29, "below_conduction_band_eV": 3.34}]}, "structure": {"cell": {"a": 7.188, "b": 7.216, "c": 11.335, "alpha": 81.03, "beta": 80.87, "gamma": 60.64}, "sites": [["Ca", "2i", 0.0002, 0.2451, 0.0095], ["Ca", "2i", 0.2527, 0.4995, 0.4998], ["Hf", "2i", 0.2544, 0.9989, 0.4756], ["Hf", "2i", 0.4993, 0.7551, 0.9739], ["Ti", "2i", 0.0838, 0.4774, 0.2531], ["Ti", "2i", 0.1272, 0.8768, 0.2454], ["Ti", "2i", 0.3589, 0.6341, 0.7475], ["Ti", "2i", 0.374, 0.1287, 0.7515], ["O", "2i", 0.0381, 0.882, 0.4178], ["O", "2i", 0.0666, 0.2226, 0.7858], ["O", "2i", 0.0775, 0.838, 0.7825], ["O", "2i", 0.1111, 0.3256, 0.4015], ["O", "2i", 0.1655, 0.3927, 0.1032], ["O", "2i", 0.2111, 0.8764, 0.0706], ["O", "2i", 0.2444, 0.4458, 0.7219], ["O", "2i", 0.2991, 0.5553, 0.2784], ["O", "2i", 0.3397, 0.9248, 0.2933], ["O", "2i", 0.3774, 0.1166, 0.5823], ["O", "2i", 0.3798, 0.705, 0.5734], ["O", "2i", 0.3808, 0.1247, 0.9207], ["O", "2i", 0.3841, 0.5344, 0.9163], ["O", "2i", 0.4438, 0.8353, 0.792]], "relaxed_in": "r²SCAN", "starting_structure": "a guess, made by putting other elements into another crystal's structure, and relaxing or resizing it with learned potentials"}, "ground_state": {"method": "r²SCAN", "program": "our DFT code", "energy_above_hull_meV_per_atom": 0, "magnetic_order": "none"}, "notes_on_the_results": {"notes": ["Charges from +3 to −1 were calculated, in a supercell of 132 atoms whose images lie 12.4 Å apart. There, at one mean-value k-point, away from Γ, VASP relaxed 17 defect structures with PBEsol, and then, with r²SCAN, the best at each charge that the defect held. A relaxation stops, often at its first step in the second functional, once it is predicted to gain under 4 meV more in the first or 8 meV in the second, and that gain is counted. One that runs out of steps may have up to 50 meV left. The size correction (after Kumagai and Oba) uses a static permittivity of 37 to 56 by axis. Of two sites it is on the one that is lowest at a charge of −1, by 0.12 eV in PBEsol. Its other charges were started only there, and on another site its levels may differ.", "As the Fermi level rises through the gap, the defect's charge goes from +2 to +1, then −1. (+2/+1) lies 1.08 eV above the valence-band top and 3.55 eV below the conduction-band bottom. (+1/−1) lies 1.29 eV above the valence-band top and 3.34 eV below the conduction-band bottom. It takes more than one electron at once (negative U), and there the charge 0 lies 0.48 eV higher.", "Counting from the valence-band top, the study from r²SCAN's energies, in the same gap, has (+2/+1) at 1.07 eV; (+1/−1) at 1.13 eV.", "At a charge of −1, it has 4 O at 2.01 to 2.55 Å, where Ca had 8 O at 2.38 to 2.52 Å (of which 4 O are now 2.75 to 3.04 Å away), and lies 0.5 Å off the site. At a charge of +1, it has 7 O at 1.95 to 2.63 Å, where Ca had 8 O at 2.38 to 2.52 Å (of which 1 O is now 2.75 Å away), and lies 0.4 Å off the site, and one O atom has moved 1.4 Å off its site, and two O have formed a bond of 1.48 Å. At a charge of +2, with one unpaired electron and 89% of the atoms' spin on two O, it has 5 O at 2.03 to 2.49 Å, where Ca had 8 O at 2.38 to 2.52 Å (of which 3 O are now 2.67 to 3.09 Å away), and lies 0.6 Å off the site, and one O atom has moved 1.4 Å towards the defect's site, and two O have formed a bond of 1.36 Å.", "At a charge of +2, HSE06 leaves a force of 1.5 eV/Å, net of any in the perfect cell, on an atom, so that state might gain up to some tenths of an eV by relaxing."], "on_the_method": {"known_error": "Only two deep acceptors' levels were checked, which were 0.06 and 0.13 eV deeper than measured."}}, "run_times": {"this_property": ["Our DFT code, r²SCAN single point (44 atoms, 24 k-points): 7 s on 16 vCPUs (AMD EPYC).", "Our DFT code, HSE06 single point with band energies (44 atoms, 12 k-points, bands at 5 k-points): 4.2 min on 16 vCPUs (AMD EPYC).", "Our DFT code, r²SCAN single point with band energies (44 atoms, 48 k-points, bands at 4 k-points): 13 s on 16 vCPUs (AMD EPYC).", "Our DFT code, r²SCAN DFPT Γ-point phonons, permittivity and Born charges with their ground state (44 atoms, 24 k-points, further k-points of its own for the field's response): 12 min on 16 vCPUs (Intel Xeon).", "pydefect, finite-size charge corrections, 30 runs: 2 to 4 s each on 4 vCPUs, summing to 73 s.", "Its runs, timed or not, include those on the perfect crystal, and the semilocal search for the defect's structures."]}}